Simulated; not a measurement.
{"property": "adsorption energy", "adsorbate": "MeOH", "adsorbate_name": "methanol", "adsorbate_formula": "CH4O", "surface": "a free sheet of graphene", "series": ["Adsorption of water and the alcohols, ROH, on a free sheet of graphene, changing the group R", "Adsorption of MeOH on layered materials, changing the material"], "definition": "The energy of the slab with one adsorbate, less those of the relaxed clean slab and the free adsorbate, so that a negative one means binding. It has no zero-point, thermal or spin–orbit term.", "method": "Plane-wave PAW DFT, with a dipole correction and Gaussian smearing of 0.2 eV, extrapolated to none. r²SCAN+rVV10 relaxed the slabs at a cutoff of 570 eV with a shifted 3×3 mesh. rev-vdW-DF2 and RPBE-D3 are self-consistent single points on those structures, at 510 eV. D3 is the dftd3 library's, with zero damping for RPBE. The free adsorbate is in a box, at Γ with 0.01 eV of smearing. The DFT code's cutoffs are the middle of a smooth edge, and its single points have its search for lower electronic states. The slab's runs have no spin.", "slab": "The sheet has the bulk crystal's lattice, and one atom is held so that it can't drift. Its cell has 50 C, and one adsorbate on one side, which is 0.77 per nm².", "search": "The learned potential PET-MAD with D3 and another learned potential proposed poses from 208 starts and 48 further moves. DFT took a few steps in 10 trials, and went on to relax 4. The search was for the whole molecule, and didn't look for its reactions, whose products may lie much lower. Starts were put in contact, so a barrier may lie between the gas and a structure here.", "known_errors": "Against 9 measured energies of hydrocarbons, N₂ and CO on graphite or graphene, r²SCAN+rVV10 passed our check. It missed them by 0.01 eV on average (3% of their mean), and changes between like cases by 0.02 eV (7%). The other methods' errors in the energies were 6% in rev-vdW-DF2 and 6% in RPBE-D3. In 76 adsorptions of molecules on silicon and, less often, its oxide and nitride, mostly weak ones, the mean differences from our values corrected to CCSD(T) were 8% (0.05 eV) for r²SCAN+rVV10, 10% for rev-vdW-DF2, 12% for ωB97M-V, 15% for RPBE-D3 and 17% for HSE06-D3. In 70 random cases, two searches that were at least as thorough as this one differed by over 0.05 eV in five (by up to 1.2 eV, or about 50%), and in a sixth only one of them found a minimum with the molecule whole. So a lower structure is missed in a few per cent or more. In 25 cases, 1.3 to 2 times the area moved the energy by 0.02 eV on average (1%), and 0.19 at most. In 27 cases on nine crystalline faces, a slab half as thick again moved it by 0.01 eV on average (1%) and 0.08 at most, but on rutile TiO₂(110) the thickness moved it by up to 0.3 eV (12%).", "adsorption_energy_eV": {"r²SCAN+rVV10": -0.22, "rev-vdW-DF2": -0.19, "RPBE-D3": -0.23}, "agreement": "The 3 functionals agree on the sign. They span 0.04 eV, or 18% of r²SCAN+rVV10's value.", "in_r²SCAN+rVV10": {"geometry": {"about": "A bond here is a distance within 0.4 Å of the sum of two covalent radii, or 0.3 Å with H.", "binding": "No atom of it is within bonding distance of the surface, and it has no ordinary hydrogen bond.", "pair_that_comes_nearest_to_a_bond_ang": {"adsorbate H to surface C": 2.65}, "height_of_its_lowest_O_over_the_outermost_C_ang": 3.25, "its_most_changed_bonds_free_and_adsorbed_ang": {"C–H": [[1.088, 1.097], [1.095, 1.089], [1.095, 1.097]], "C–O": [[1.42, 1.418]], "O–H": [[0.96, 0.961]]}, "largest_move_in_the_slab_but_for_H_ang": {"C": 0.04}, "shortest_distance_to_its_periodic_images_ang": 9.98}, "parts_of_the_energy_eV": {"straining_the_slab": 0.0, "straining_the_adsorbate": 0.0, "joining_the_two_in_those_shapes": -0.22}, "rVV10's_term_within_the_whole_eV": -0.12, "bader_charges_e": {"net_on_the_adsorbate's_atoms": -0.01}, "dipole_of_the_free_adsorbate_debye": 1.6, "work_function_clean_and_covered_eV": [4.27, 4.64], "vibrations": {"about": "Harmonic and unscaled. The slab is fixed. Modes against the surface are rough, and those under 100 cm⁻¹ aren't listed.", "free_per_cm": [3829, 3113, 3035, 2982, 1507, 1494, 1472, 1373, 1172, 1082, 1041, 301], "adsorbed_per_cm": [3808, 3108, 3018, 2967, 1498, 1488, 1467, 1366, 1169, 1078, 1040, 281, 115], "change_of_zero_point_energy_on_adsorption_eV": 0.01}, "structure": {"about": "In Å, from the slab's nearest atom, with z along the outward normal.", "cell_ang": [[12.274, 0.0, 0.0], [-6.137, 10.629, 0.0], [0.0, 0.0, 17.0]], "adsorbate": ["C 1.31 2.25 3.34", "O 1.22 0.84 3.26", "H 1.39 2.50 4.40", "H 2.20 2.64 2.83", "H 0.43 2.75 2.93", "H 1.12 0.60 2.33"], "nearest_atoms_of_the_slab": ["C 0.00 0.00 0.00", "C 1.23 -0.71 0.00", "C 0.00 1.42 0.00", "C 2.46 0.00 0.00", "C 1.23 2.13 -0.01", "C 2.46 1.42 -0.01", "C 1.23 3.54 0.00", "C 3.68 2.13 0.00", "C 2.46 4.25 0.00", "C 3.68 3.54 0.01", "C 0.00 4.25 0.00", "C -1.23 2.13 0.01", "C -1.23 3.54 0.01", "C -1.23 -0.71 0.01", "C 1.23 -2.13 0.01", "C 3.68 -0.71 0.01"]}}, "orbital_levels_from_the_vacuum_eV": {"about": "An empty level within 1.2 eV of the vacuum is left out.", "r²SCAN+rVV10": {"free_adsorbate": {"highest_filled": -6.6}}}, "runs_below": "They are those on the slab with its adsorbate, and any that ran out of memory. The references' had like inputs, and are left out with their warnings. The first steps were stopped after six on purpose, which the DFT code can call a failure.", "run_times": ["relaxations with a learned potential, and not DFT (56 atoms): 16 s on one shared H100.", "search for poses with the learned potential PET-MAD-S 1.6.0 and D3 (56 atoms): 663 s on 16 vCPUs (AMD EPYC).", "r²SCAN+rVV10 first steps from several poses in the DFT code, 3 runs (56 atoms): 177 to 378 s each on 8 vCPUs (AMD EPYC).", "r²SCAN+rVV10 relaxation, 4 runs (56 atoms): 26 to 188 s each on 8 vCPUs (AMD EPYC).", "r²SCAN+rVV10 forces at displaced structures, for vibrations, in the DFT code (56 atoms): 1,512 s on 8 vCPUs (Intel Xeon).", "r²SCAN+rVV10 single point, 3 runs (56 atoms): 26 to 128 s each on 8 vCPUs (AMD EPYC, Intel Xeon).", "rev-vdW-DF2 and RPBE single points (56 atoms): 50 s on 8 vCPUs (AMD EPYC)."]}